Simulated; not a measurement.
{"material": "an amorphous solid of 20.0% Na₂O, 80.0% SiO₂ by moles", "nominal_atomic_percent": {"Na": 13.33, "O": 60.0, "Si": 26.67}, "how_its_cells_were_made": "The learned potential PET-MAD-S 1.6 cooled 6 melts of about 100 atoms (starting temperature 3900 to 4400 K) at 85 to 96 K/ps, with its pressure corrected to DFT's, to 45% of their starting temperature, and then to 300 K in a few ps. VASP, in r²SCAN+rVV10 without spin, then relaxed each glass's atoms and volume at 0 K. Springs kept the hot anions from pairing. So fast a quench leaves more disorder than a real glass has, and the composition may really crystallise or unmix.", "cell": "Number 5 of 6. One cell's values scatter about the glass's.", "atoms_in_the_cell": {"Na": 14, "O": 61, "Si": 27}, "structure": {"method": "A learned potential's quench, last relaxed in r²SCAN+rVV10 by our DFT code.", "cubic_cell_side_angstrom": 11.373, "positions_angstrom": {"Na": [[4.66, 9.58, 7.93], [6.92, 10.23, 1.68], [9.58, 1.06, 0.59], [3.29, 5.08, 0.98], [5.27, 7.38, 2.53], [1.15, 7.92, 2.23], [6.31, 2.41, 10.91], [3.02, 6.11, 3.71], [2.09, 8.45, 5.42], [3.6, 0.15, 0.46], [0.18, 10.07, 0.7], [8.57, 10.35, 9.64], [3.74, 3.1, 3.61], [6.06, 8.49, 10.63]], "O": [[1.91, 3.77, 6.0], [8.02, 7.52, 2.2], [7.28, 1.08, 1.08], [7.07, 4.55, 9.8], [2.36, 9.77, 1.14], [11.23, 7.83, 6.8], [4.26, 7.75, 4.68], [8.24, 9.24, 0.18], [8.78, 2.23, 2.87], [10.03, 7.22, 0.45], [10.91, 4.77, 5.32], [1.12, 7.5, 11.09], [2.58, 1.23, 6.32], [0.97, 0.38, 8.19], [10.14, 2.94, 9.89], [2.63, 9.96, 6.93], [5.03, 9.27, 1.09], [6.2, 2.82, 2.87], [7.0, 2.33, 6.15], [6.89, 7.27, 4.45], [8.42, 9.81, 3.85], [3.48, 8.51, 10.47], [9.52, 6.62, 4.2], [8.96, 4.46, 0.26], [0.91, 6.8, 4.21], [7.55, 6.7, 11.23], [11.08, 3.02, 0.99], [0.03, 5.13, 10.87], [2.0, 3.8, 2.32], [7.55, 5.12, 3.16], [1.13, 9.72, 9.76], [10.29, 0.21, 3.43], [0.73, 5.46, 7.58], [11.35, 2.55, 3.54], [7.68, 6.63, 8.26], [8.91, 4.31, 7.97], [4.82, 5.04, 2.88], [3.04, 2.92, 8.32], [1.86, 7.5, 8.58], [6.31, 4.54, 7.32], [7.9, 11.28, 6.06], [6.42, 4.48, 0.87], [10.74, 9.16, 2.62], [5.97, 7.89, 6.78], [4.44, 3.09, 6.08], [10.4, 9.99, 8.04], [9.51, 1.89, 5.36], [5.52, 2.2, 8.35], [6.04, 9.72, 4.94], [10.71, 7.03, 9.23], [3.29, 7.27, 1.53], [3.61, 0.37, 8.58], [8.92, 1.67, 7.87], [10.56, 11.33, 10.29], [8.63, 8.53, 6.76], [6.87, 0.48, 3.66], [6.92, 9.19, 8.76], [10.99, 5.02, 2.71], [10.54, 9.79, 5.33], [4.18, 1.97, 10.66], [11.13, 3.09, 7.4]], "Si": [[10.07, 9.98, 3.76], [2.4, 0.03, 7.45], [1.96, 8.36, 9.96], [2.94, 2.75, 6.7], [0.05, 10.77, 9.09], [4.05, 1.86, 9.1], [10.0, 1.74, 3.82], [8.05, 6.62, 3.55], [8.34, 1.44, 6.36], [5.69, 8.11, 5.19], [0.43, 3.63, 2.4], [0.43, 6.96, 8.02], [7.29, 1.64, 2.57], [10.16, 9.07, 6.72], [11.11, 6.72, 10.77], [7.33, 8.12, 7.68], [0.44, 4.27, 6.53], [10.41, 3.89, 11.18], [9.8, 2.99, 8.3], [7.53, 5.1, 11.25], [6.22, 4.42, 2.53], [7.31, 10.65, 4.67], [11.0, 5.89, 4.11], [3.53, 8.72, 0.87], [8.53, 7.79, 0.68], [5.81, 3.03, 6.98], [7.5, 5.05, 8.29]]}}, "density": {"method": "The volume that VASP's r²SCAN+rVV10 gave after the learned potential's quench.", "known_error": "It was 4% from the measured density (root mean square) in 45 oxide glasses and dense films.", "g_per_cm3": 2.32}, "thermal_conductivity": {"method": "Calculated by the harmonic theory of Allen and Feldman, in r²SCAN+rVV10 without spin, by our plane-wave PAW DFT code. That relaxed the cell's atoms again at its volume, to 0.003 eV/Å, and found its force constants by perturbation theory, at 500 eV and Γ. They were interpolated to 4×4×4 wavevectors, with the long-ranged forces of the Born charges. A mode's diffusivity sums its couplings to the others by the heat flux, and we gave that sum's delta function a Gaussian's standard deviation of 1.3 meV, which is four spacings of the lower half of the modes. The modes have Bose–Einstein statistics, and the structure is frozen at every temperature. Anharmonicity, the long free paths of sound waves, any electrons' heat and a film's interfaces are left out.", "known_error": "It usually reads low, and it failed its check on films. For about 55 bulk oxide glasses at room temperature, it gave a median 0.8 of the measured value, and 0.65 to 1.1 for eight in ten. About a quarter of those were measured as diffusivities, which we multiplied by our own heat capacities. For 19 oxide and nitride films the median was 0.8 too, but that range was 0.5 to 1.6, and it predicted the changes between one laboratory's films no better than assuming none. In–Zn and In–Ga–Zn oxides read 0.45 to 0.75, and no oxide of Hf or Zr could be checked. Other temperatures are nearly unchecked, and the cold values can be much lower still, as Si₃N₄'s was at 100 K.", "at_300_k_w_per_m_k": 0.746, "along_x_y_and_z_at_300_k_w_per_m_k": [0.685, 0.805, 0.747], "by_temperature_w_per_m_k": {"100 K": 0.401, "150 K": 0.539, "200 K": 0.631, "250 K": 0.697, "300 K": 0.746, "400 K": 0.813, "500 K": 0.857, "600 K": 0.885}}, "dielectric_response": {"method": "Perturbation theory in r²SCAN+rVV10 by our DFT code, on a shifted 2×2×2 mesh, with the ions' part from the harmonic modes at Γ. One soft mode can dominate that part in a cell.", "known_error": "These weren't themselves checked against measurements. In 356 oxide cells both constants were a median 2% above those of a method in VASP, whose static constant erred by about 25% against measured oxides. That one was 1.6 to 1.8 times too high for five of nine films with much La or Zr, and only 0.4 to 0.6 of the four highest measured constants, those of Nb₂O₅, SrTa₂O₆, LaLuO₃ and a bismuth borate.", "electronic_dielectric_constant": 2.18, "static_dielectric_constant": 5.46, "mean_born_charges_e": {"Na": 1.06, "O": -1.59, "Si": 3.04}}, "run_times": ["r²SCAN+rVV10 relaxation, perturbation theory with a field and Allen–Feldman sums in our DFT code (102 atoms): 550 s on 16 vCPUs (AMD EPYC)."]}